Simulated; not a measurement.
{"formula": "RhAuBi4", "space_group": "C2/c", "property": "orbital make-up of the electronic states", "method": {"name": "r²SCAN+rVV10, with Löwdin's projections of the states", "program": "our DFT code", "known_error": "In our tests on 61 crystals, our DFT code and VASP agreed within 0.05 eV on a centre and 1 point on a share nine times in ten, but another choice of orbitals often changes a share by 10 to 60% of itself, and typically moves a centre by 0.1 eV, or by 0.3 for an early metal's d and 0.7 for a metal's p."}, "notes": ["Our DFT code projects the states on free atoms' orbitals, made orthogonal by Löwdin's method, and our own script averages over energy, so counts and shares are approximate.", "A shell's centre is the mean energy of the middle 80% of its filled states, over all its element's atoms, and its marks are the means around their 10% and 90% points. Its count includes its share of the bonds, so a formally empty shell has one too.", "Energies are from the Fermi level, and states are counted down to −12 eV, or −17 for Bi 6s and Bi 6p. A shell may have gaps between its marks, so its centre is a mean and needn't be a level. Weight in a distant band can pull a mark far out, and the centre too.", "Densities of states are of both spins, and are converged to about 5%, except beside narrow peaks and in dips. Those at the Fermi level are averaged over about 0.1 eV, so beside a steep edge they take in its tail.", "The rest of the states lies in shells that aren't named, such as most elements' outer s, or in no orbital, as between the atoms. Most metals' empty p shells aren't projected on, so their neighbours' counts and shares take in part of that weight.", "These states are calculated without spin–orbit coupling, which would split Au 5d and Bi 6p."], "caution": "The crystal's structure or ground state is in some doubt; see the notes after the results.", "structure": {"cell": {"a": 8.769, "b": 12.968, "c": 6.347, "beta": 119.22}, "sites": [["Rh", "4e", 0, 0.0097, 0.25], ["Au", "4e", 0, 0.373, 0.25], ["Bi", "8f", 0.1316, 0.1696, 0.5995], ["Bi", "8f", 0.2182, 0.4358, 0.814]], "relaxed_in": "r²SCAN+rVV10", "starting_structure": "a calculated one from the Alexandria database"}, "values": {"filled_shells": {"Rh 4d": {"electrons_per_atom": 8.5, "centre_eV": -2.79, "lower_mark_eV": -4.6, "upper_mark_eV": -1.1}, "Au 5d": {"electrons_per_atom": 9.7, "centre_eV": -4.65, "lower_mark_eV": -5.4, "upper_mark_eV": -3.3}, "Bi 6s": {"electrons_per_atom": 1.9, "centre_eV": -11.1, "lower_mark_eV": -12.9, "upper_mark_eV": -5.2}, "Bi 6p": {"electrons_per_atom": 3.1, "centre_eV": -3.39, "lower_mark_eV": -7.0, "upper_mark_eV": -0.8}}, "states_at_the_fermi_level_per_eV_per_atom": 0.4, "mean_states_per_eV_per_atom_in_ranges_from_the_fermi_level": {"−1.5 to 0 eV": 0.44, "−0.3 to 0 eV": 0.39, "0 to 0.3 eV": 0.4, "0 to 1.5 eV": 0.53}, "shares_at_the_fermi_level_percent": {"Bi 6p": 70, "Rh 4d": 16, "Bi 6s": 4, "Au 5d": 2, "the rest": 8}, "states_at_the_fermi_level_per_eV_per_atom_of_its_element": {"Rh 4d": 0.38, "Au 5d": 0.054, "Bi 6s": 0.022, "Bi 6p": 0.41}}, "ground_state": {"method": "r²SCAN+rVV10", "program": "our DFT code", "energy_above_hull_meV_per_atom": 79, "magnetic_order": "none"}, "notes_on_the_results": {"notes": ["Within 1.5 eV of the Fermi level the density of states, per eV and atom and averaged over about 0.1 eV, is highest (0.67) at +0.65 eV. Within 1.5 eV of the Fermi level it is lowest (0.26) at −1.00 eV.", "The remaining notes are on the crystal's structure and ground state.", "Another structure of this formula, one from Alexandria in space group P4/mmm, lies 49 meV per atom below the crystal."]}, "run_times": {"this_property": ["Our DFT code, r²SCAN+rVV10 single point with density of states (12 atoms, 252 k-points, 1,200-point k-mesh for the density of states): 2.6 min on 16 vCPUs (Intel Xeon)."]}}